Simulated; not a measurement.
{"formula": "InP3O9", "space_group": "Cc", "property": "surface energy and band edges", "of": {"face": "(1 1 0)", "terminations": ["3 O, with P at 0.25 Å beneath it as cut", "O, with O at 0.47 Å and P at 0.70 Å beneath it as cut"]}, "method": {"name": "r²SCAN on a slab", "program": "dft"}, "notes": ["The cut breaks 4.9 In–O (2.12 to 2.15 Å) and 3.3 P–O (1.58 to 1.60 Å) bonds per nm², for the two new faces together.", "The slab's two sides differ, so its energy and stress are their means, and any pair of numbers is in the order of the terminations.", "The slab is bare and stoichiometric. A learned potential (PET-OMat) chose its cut.", "The remaining notes are on the crystal's structure and ground state.", "The gap in r²SCAN is typically 20 to 30% too narrow, by our tests."], "caution": "Some of these results are doubtful; see the notes after them.", "values": {"mean_surface_energy_J_per_m2": null, "ionisation_energy_eV": null, "electron_affinity_eV": null}, "structure": {"cell": {"a": 13.616, "b": 6.611, "c": 9.703, "beta": 127.56}, "sites": [["In", "4a", 0, 0.2352, 0], ["P", "4a", 0.1447, 0.1045, 0.8289], ["P", "4a", 0.2438, 0.4291, 0.7293], ["P", "4a", 0.355, 0.0835, 0.671], ["O", "4a", 0.0367, 0.1198, 0.831], ["O", "4a", 0.1359, 0.0478, 0.2086], ["O", "4a", 0.1605, 0.4167, 0.0973], ["O", "4a", 0.1685, 0.3211, 0.785], ["O", "4a", 0.2599, 0.2599, 0.6267], ["O", "4a", 0.27, 0.073, 0.0189], ["O", "4a", 0.3661, 0.4944, 0.8902], ["O", "4a", 0.397, 0.0142, 0.3372], ["O", "4a", 0.4523, 0.1621, 0.6598]], "relaxed_in": "r²SCAN", "starting_structure": "a calculated one from the Materials Project", "slab": {"atoms": 78, "thickness_A": 16.9, "surface_cell": {"a": 7.57, "b": 8.42, "gamma": 105.5}}}, "ground_state": {"method": "r²SCAN", "program": "dft", "energy_above_hull_meV_per_atom": 0, "magnetic_order": "none"}, "notes_on_the_results": {"notes": ["As cut, the slab has an electric field inside, from a polar cut or from charge that passes between its sides, and it wasn't relaxed. Another termination of this face needn't have one. Such a field tilts a slab's levels, and makes its energy depend on its thickness. So its figures are unreliable, and none is given as a value."], "on_the_method": {"known_error": "None applies, since it gives no value."}}, "run_times": {"this_property": ["The learned potential PET-OMat, first guess at the structure, which DFT may not use (26 atoms): 17 s on 4 vCPUs (AMD EPYC).", "The learned potential PET-OMat, screening and relaxations of candidate slabs, 7 runs: from 2.4 min (at most 128 atoms, 1 face) to 16 min (at most 128 atoms, 12 faces) on 16 vCPUs, summing to 44 min.", "r²SCAN single point, 25 runs: from 24 s (26 atoms, 120 k-points) to 8.1 min (130 atoms, 35 k-points, cell with vacuum) on 16 vCPUs, summing to 66 min.", "r²SCAN single point, 6 runs (26 atoms): from 40 s (45 k-points) to 53 s (48 k-points) on 4 vCPUs (AMD EPYC), summing to 4.6 min.", "r²SCAN single point (156 atoms, 40 k-points, cell with vacuum): 9.3 min on 32 vCPUs (AMD EPYC).", "r²SCAN relaxation in a fixed cell, 3 runs (cell with vacuum): from 82 s (78 atoms, 4 k-points, 13 steps) to 6.6 min (130 atoms, 15 k-points, 5 steps) on 16 vCPUs (AMD EPYC), summing to 11 min.", "r²SCAN single point with band energies (130 atoms, 35 k-points, bands at 17 k-points, cell with vacuum): 9.8 min on 16 vCPUs (AMD EPYC).", "r²SCAN single point with band energies, 2 runs (26 atoms, bands at 1 k-point): 19 s (30 k-points) and 21 s (18 k-points) on 4 vCPUs (AMD EPYC).", "HSE06 single point with band energies (26 atoms, 18 k-points, bands at 2 k-points): 32 s on 16 vCPUs (AMD EPYC).", "HSE06 single point (78 atoms, 6 k-points, cell with vacuum): 1.8 h on 16 vCPUs (Intel Xeon).", "Together these used 69 vCPU-hours.", "These runs were for 7 cuts of its faces together."]}}